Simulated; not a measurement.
{"formula": "K2CoS2", "space_group": "Ibam", "property": "infrared spectrum", "method": {"name": "r²SCAN+rVV10, from the harmonic vibrations at Γ and the Born charges, with those charges from Berry phases, and with the electronic permittivity in HSE06", "program": "dft", "known_error": "In our tests of r²SCAN on 200 measured infrared and Raman lines of 41 crystals, half of the frequencies were within 1.6% and nine in ten within 7%, soft ones worst, but no intensity was compared with a measurement; none of those tests was on a magnet."}, "notes": ["In our tests HSE06's electronic permittivity was 5% below the measured one in MnO, and 7 to 25% below PBEsol+U's in four oxides.", "By symmetry, the optical modes are 4Ag + 5B1g + 3B2g + 3B3g, seen in Raman spectra alone; 2B1u + 4B2u + 4B3u, seen in infrared spectra alone; and 2Au, seen in neither.", "Only a few kinds of bond are examined in naming a mode's motion, so it may also stretch others.", "The lines are at their harmonic, transverse frequencies. Stability away from Γ wasn't calculated. Intensities are areas, averaged over directions and for a mole of the formula as it's written. A relative one has the largest as 100, and is null where symmetry forbids the line. Brackets give the direction of the field that is absorbed. Only the main shares of the kinetic energy are given.", "The remaining notes are on the crystal's structure and ground state.", "Without a U, the gap in r²SCAN+rVV10 of a compound with moments on an open d shell can be several times too narrow.", "r²SCAN+rVV10 can choose the wrong magnetic order, or give one to a crystal that really has none."], "structure": {"cell": {"a": 6.642, "b": 12.521, "c": 6.029}, "sites": [["K", "8j", 0.1629, 0.3533, 0], ["Co", "4a", 0, 0, 0.25], ["S", "8j", 0.184, 0.1008, 0]], "relaxed_in": "r²SCAN+rVV10", "starting_structure": "a calculated one from the Materials Project"}, "values": {"infrared_active_lines": 10, "strongest_line_cm-1": 270, "its_intensity_km_per_mol": 428, "total_intensity_km_per_mol": 986, "highest_polar_longitudinal_frequency_cm-1": 337, "lines": [{"frequency_cm-1": 94, "symmetry": "B3u (∥ a)", "relative_intensity": 2, "raman_active": false, "kinetic_energy": "K 83%"}, {"frequency_cm-1": 98, "symmetry": "B3g", "relative_intensity": null, "raman_active": true, "kinetic_energy": "K 97%"}, {"frequency_cm-1": 102, "symmetry": "B1g", "relative_intensity": null, "raman_active": true, "kinetic_energy": "S 78%, K 22%"}, {"frequency_cm-1": 107, "symmetry": "B1g", "relative_intensity": null, "raman_active": true, "kinetic_energy": "K 88%"}, {"frequency_cm-1": 110, "symmetry": "B2u (∥ b)", "relative_intensity": 3, "raman_active": false, "kinetic_energy": "K 83%"}, {"frequency_cm-1": 112, "symmetry": "Ag", "relative_intensity": null, "raman_active": true, "kinetic_energy": "K 87%"}, {"frequency_cm-1": 116, "symmetry": "B1u (∥ c)", "relative_intensity": 11, "raman_active": false, "kinetic_energy": "K 60%, Co 26%"}, {"frequency_cm-1": 121, "symmetry": "Au", "relative_intensity": null, "raman_active": false, "kinetic_energy": "K 99%"}, {"frequency_cm-1": 125, "symmetry": "B2g", "relative_intensity": null, "raman_active": true, "kinetic_energy": "Co 71%, S 16%"}, {"frequency_cm-1": 131, "symmetry": "B2g", "relative_intensity": null, "raman_active": true, "kinetic_energy": "K 85%"}, {"frequency_cm-1": 131, "symmetry": "B1g", "relative_intensity": null, "raman_active": true, "kinetic_energy": "K 68%, S 19%"}, {"frequency_cm-1": 132, "symmetry": "B3g", "relative_intensity": null, "raman_active": true, "kinetic_energy": "Co 74%, S 26%"}, {"frequency_cm-1": 134, "symmetry": "Ag", "relative_intensity": null, "raman_active": true, "kinetic_energy": "K 72%, S 28%"}, {"frequency_cm-1": 143, "symmetry": "B2u (∥ b)", "relative_intensity": 0, "raman_active": false, "kinetic_energy": "S 65%, Co 18%, K 16%"}, {"frequency_cm-1": 145, "symmetry": "B3u (∥ a)", "relative_intensity": 28, "raman_active": false, "kinetic_energy": "K 53%, S 45%"}, {"frequency_cm-1": 168, "symmetry": "B1g", "relative_intensity": null, "raman_active": true, "kinetic_energy": "Co 52%, S 27%, K 21%"}, {"frequency_cm-1": 170, "symmetry": "B2u (∥ b)", "relative_intensity": 17, "raman_active": false, "kinetic_energy": "K 61%, S 35%"}, {"frequency_cm-1": 172, "symmetry": "Ag", "relative_intensity": null, "raman_active": true, "kinetic_energy": "S 60%, K 40%"}, {"frequency_cm-1": 172, "symmetry": "B3u (∥ a)", "relative_intensity": 0, "raman_active": false, "kinetic_energy": "S 53%, K 26%, Co 21%"}, {"frequency_cm-1": 255, "symmetry": "B3g", "relative_intensity": null, "raman_active": true, "kinetic_energy": "S 71%, Co 26%", "motion": "stretches Co–S"}, {"frequency_cm-1": 257, "symmetry": "B2g", "relative_intensity": null, "raman_active": true, "kinetic_energy": "S 75%, Co 23%", "motion": "stretches Co–S"}, {"frequency_cm-1": 266, "symmetry": "Au", "relative_intensity": null, "raman_active": false, "kinetic_energy": "S 99%", "motion": "stretches Co–S"}, {"frequency_cm-1": 270, "symmetry": "B1u (∥ c)", "relative_intensity": 100, "raman_active": false, "kinetic_energy": "S 55%, Co 44%", "motion": "stretches Co–S"}, {"frequency_cm-1": 287, "symmetry": "B3u (∥ a)", "relative_intensity": 31, "raman_active": false, "kinetic_energy": "S 65%, Co 35%", "motion": "stretches Co–S"}, {"frequency_cm-1": 292, "symmetry": "B2u (∥ b)", "relative_intensity": 38, "raman_active": false, "kinetic_energy": "S 65%, Co 34%", "motion": "stretches Co–S"}, {"frequency_cm-1": 300, "symmetry": "Ag", "relative_intensity": null, "raman_active": true, "kinetic_energy": "S 100%", "motion": "stretches Co–S"}, {"frequency_cm-1": 317, "symmetry": "B1g", "relative_intensity": null, "raman_active": true, "kinetic_energy": "S 71%, Co 29%", "motion": "stretches Co–S"}]}, "ground_state": {"method": "r²SCAN+rVV10", "program": "dft", "energy_above_hull_meV_per_atom": 0, "magnetic_order": "antiferromagnetic"}, "notes_on_the_results": {"notes": ["The Born charges, as means over directions and each element's atoms, are 1.10 for K, 1.47 for Co and −1.84 for S. A line's dipole needn't follow from the mean Born charges, since their principal values run from 0.93 to 2.52 for Co and from −2.29 to −1.12 for S."]}, "run_times": {"this_property": ["r²SCAN+rVV10 finite-difference Γ-point phonons with their ground state (10 atoms, 72 k-points, spin-polarised): 28 min on 16 vCPUs (Intel Xeon).", "r²SCAN+rVV10 single point with Berry-phase polarisation (10 atoms, 5×5×5 k-mesh, spin-polarised): 38 s on 4 vCPUs (Intel Xeon).", "r²SCAN+rVV10 single point with Berry-phase polarisation, 10 runs (10 atoms, 5×5×5 k-mesh, spin-polarised): 15 to 42 s each on 16 vCPUs (Intel Xeon), summing to 4.8 min.", "HSE06 single point (10 atoms, 16 k-points, spin-polarised): 18 s on 16 vCPUs (Intel Xeon).", "HSE06 DFPT permittivity and Born charges with their ground state (10 atoms, 16 k-points, further k-points of its own for the field's response, spin-polarised): 3.5 min on 32 vCPUs (Intel Xeon).", "Together these used 11 vCPU-hours."]}}